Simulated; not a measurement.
{"formula": "ReF7", "space_group": "P-1", "property": "Bader charges", "method": {"name": "r²SCAN+rVV10, with Bader's analysis of the density", "program": "our DFT code", "known_error": "In our tests on over 100 crystals, our DFT code's and VASP's mean charges of an element differed by 0.01 e in the median, and by about 0.3 e at most, in perchlorates, where our DFT code's match a calculation with all the electrons."}, "notes": ["A Bader charge is not an oxidation state: in a salt it's usually smaller, and in an alloy it also counts how the atoms share the space.", "Our own script averages the atoms' charges, and gives any maximum of the density on a bond between two like atoms of a non-metal or metalloid to those atoms.", "The values leave out spin–orbit coupling.", "The remaining notes are on the crystal's structure and ground state.", "In a crystal of molecules, the gap in r²SCAN+rVV10 was typically 35 to 45% narrower than by G₀W₀ in our tests."], "caution": "The crystal's structure or ground state is in some doubt; see the notes after the results.", "structure": {"cell": {"a": 4.842, "b": 5.15, "c": 8.811, "alpha": 85.36, "beta": 98.5, "gamma": 111.75}, "sites": [["Re", "2i", 0.1367, 0.3498, 0.2457], ["F", "2i", 0.0286, 0.7467, 0.5709], ["F", "2i", 0.1195, 0.4518, 0.765], ["F", "2i", 0.2167, 0.9287, 0.8208], ["F", "2i", 0.2677, 0.6315, 0.099], ["F", "2i", 0.3372, 0.1353, 0.3508], ["F", "2i", 0.2481, 0.1931, 0.0947], ["F", "2i", 0.4222, 0.6242, 0.3633]], "relaxed_in": "r²SCAN+rVV10", "starting_structure": "a calculated one from the Materials Project"}, "values": {"mean_charges_e": {"Re": 3.54, "F": -0.51}, "mean_basin_volumes_Å3": {"Re": 7.8, "F": 13.3}}, "ground_state": {"method": "r²SCAN+rVV10", "program": "our DFT code", "energy_above_hull_meV_per_atom": 0, "magnetic_order": "none"}, "notes_on_the_results": {"notes": ["The remaining notes are on the crystal's structure and ground state.", "The crystal's relaxation moved far from the starting structure."]}, "run_times": {"this_property": ["Our DFT code, r²SCAN+rVV10 single point with Bader charges (16 atoms, 196 k-points): 8 s on 16 vCPUs (AMD EPYC)."]}}